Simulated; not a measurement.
{"material": "BePd on ZnO(10-10)", "family": "contacts to zinc oxide and gallium oxide", "design": {"semiconductor": "ZnO", "face": "(10-10)", "contact": "BePd"}, "name": "BePd on ZnO(10-10)", "semiconductor": "ZnO", "semiconductor_face": "(10-10)", "contact": "BePd", "contact_structure": "relaxed from COD 9008808", "contact_space_group": "Pm-3m", "spin": "none, so any magnetic order is left out", "terminating_element": null, "segregated_element": null, "method": "Periodic cells of alternating semiconductor and contact, each with two interfaces and its own orientation of the contact, which takes the strain. The learned potential PET-MAD chose each cell's endings and arrangement. Our DFT code then relaxed all but the semiconductor's middle in r²SCAN (PAW, 480 eV). A barrier joins r²SCAN's Fermi level to the bulk's HSE06 band edges through the electrostatic potential in that middle, with spin–orbit coupling in the valence edge. It and the interface energy are means of the cell's two interfaces. The interface energy is against the bulk semiconductor and the strained contact, whose strain energy is the learned potential's, at the chemical potentials given, which are in the middle of any range that is left free, and against the pure element for any added atoms. That with no reservoir has each cell at the potentials that favour it least, of those that the two crystals allow. A relaxation has settled once its forces are under 0.12 eV/Å and the next step promises under 0.03 eV, or once they are under 0.35 eV/Å and two steps have gained under 0.03 eV.", "check_against_measurements": {"summary": "This method failed its comparison with measurements on such contacts. Against published electron barriers of 28 contacts on ZnO and β-Ga₂O₃, it was 0.57 eV off (root mean square), and 0.28 eV too low on average. The difference between two contacts was 0.75 eV off, which is worse than the 0.25 eV of predicting none, as it makes barriers vary with the metal far more than measured ones do. Compounds and interface energies are unchecked. That comparison came before the search was made to favour stoichiometric faces, and a rerun of most of its cases was still worse than predicting none. The calculated gaps of ZnO and β-Ga₂O₃ are only 2.50 and 4.19 eV, against a measured 3.35 (as quoted in Allen's thesis, University of Canterbury, 2008) and 4.88 (as quoted by Mock et al., Physical Review B 96, 245205, 2017), so hole barriers are probably too low. So these values are this method's, and aren't known to be a real contact's.", "properties": {}}, "notes": ["every interface is clean and at 0 K; the search lets the outer 3 to 4 Å of each crystal mix, which for a reactive metal can take up most or all of the contact, as that may be only 11 Å thick", "the search is short and can miss the lowest arrangement, and the barriers have no image lowering or band bending", "the k-mesh is shifted to leave out the zone's centre, so states at a band's very edge aren't sampled; a negative barrier means that the Fermi level lies in the band, and its size is rough", "VASP supplied the band edges' small steps from the k-mesh to the true extrema, and the spin–orbit shift", "in choosing the cells, any more or less O than a stoichiometric face has was priced at whichever end of the semiconductor's range of chemical potentials favours it least"], "caution": "Some of these results are doubtful; see the notes after them.", "electron_barrier_eV": -0.53, "hole_barrier_eV": 3.03, "hse06_band_gap_eV": 2.5, "interface_energy_J_per_m2": -1.06, "interface_energy_with_no_reservoir_J_per_m2": -0.08, "values_are": "means over the cells", "cells_without_a_result": 0, "barrier_standard_error_eV": 0.27, "barrier_standard_error_is": "from the 0.27 eV by which such a contact's cells usually scatter", "chemical_potentials_against_the_elements_eV": {"Zn": -1.64, "O": -1.64, "Be": -0.58, "Pd": -0.58}, "cells": [{"contact_face": "(100)", "contact_strains_percent": [-1.9, -6.5], "area_angstrom2": 50.8, "formula": "Be33O49Pd28Zn47", "electron_barrier_eV": -0.53, "hole_barrier_eV": 3.03, "interface_energy_J_per_m2": -1.06, "rough_electron_barriers_at_the_semiconductors_upper_and_lower_faces_from_the_field_in_its_middle_eV": [-0.66, -0.4], "k_mesh": [4, 4, 1], "largest_force_eV_per_angstrom": 0.056, "relaxation_settled": true, "thickest_mixed_layer_angstrom": 2.0, "contact_atoms": 61, "contact_atoms_over_3.6_angstrom_from_the_semiconductors": 30, "structure_from_the_learned_potential": {"lattice_angstrom": [[3.239, 5.226, 0.0], [-6.478, 5.226, 0.0], [-1.168, -0.871, 35.453]], "species": ["Be", "Be", "Be", "Be", "Be", "Be", "Be", "Pd", "Pd", "Pd", "Pd", "Pd", "Pd", "Pd", "Be", "Be", "Be", "Be", "Zn", "Zn", "O", "O", "O", "O", "Be", "Be", "Be", "Zn", "O", "O", "Zn", "Zn", "O", "O", "Zn", "O", "O", "Zn", "Zn", "O", "O", "Zn", "Zn", "O", "Zn", "Zn", "O", "Zn", "O", "Zn", "O", "Zn", "O", "Zn", "O", "Zn", "O", "Zn", "O", "Zn", "O", "Zn", "O", "Zn", "O", "Zn", "O", "Zn", "O", "Zn", "O", "Zn", "O", "Zn", "O", "Zn", "O", "Zn", "O", "Zn", "O", "Zn", "O", "Zn", "O", "Zn", "O", "Zn", "O", "Zn", "O", "Zn", "O", "Zn", "Zn", "Zn", "O", "O", "O", "Zn", "Zn", "O", "O", "O", "Zn", "Zn", "Zn", "O", "Zn", "O", "O", "Be", "Be", "O", "O", "O", "Zn", "Zn", "Zn", "Be", "Be", "Be", "Pd", "Pd", "Pd", "Pd", "Pd", "Pd", "Pd", "Be", "Be", "Be", "Be", "Be", "Be", "Be", "Pd", "Pd", "Pd", "Pd", "Pd", "Pd", "Pd", "Be", "Be", "Be", "Be", "Be", "Be", "Be", "Pd", "Pd", "Pd", "Pd", "Pd", "Pd", "Pd"], "cartesian_positions_angstrom": [[1.453, 3.445, -14.762], [-1.313, 7.966, -14.749], [0.066, 5.709, -14.737], [-3.586, 6.49, -14.731], [-5.93, 4.984, -14.744], [-0.85, 2.019, -14.718], [-2.216, 4.252, -14.686], [1.912, 5.328, -13.363], [-3.147, 8.363, -13.313], [-4.074, 4.608, -13.294], [0.98, 1.619, -13.284], [-2.711, 2.386, -13.253], [-1.736, 6.113, -13.192], [-0.363, 3.841, -13.173], [-0.9, 1.838, -11.876], [-2.139, 4.081, -11.753], [1.589, 3.525, -11.75], [-1.44, 8.276, -11.693], [-3.673, 6.469, -11.65], [0.086, 5.776, -11.458], [-1.23, 1.473, -10.407], [-1.877, 3.924, -10.21], [1.732, 3.858, -10.201], [-1.495, 8.637, -10.178], [2.476, 5.288, -9.991], [-4.647, 4.918, -9.651], [-1.896, 5.345, -9.634], [-0.097, 2.978, -9.581], [-0.503, 5.932, -9.346], [-3.35, 5.83, -9.286], [-3.081, 2.549, -9.347], [-3.247, 7.918, -9.348], [-5.978, 5.429, -9.169], [-0.01, 3.222, -7.643], [-0.013, 5.209, -7.492], [-3.219, 3.223, -7.494], [-3.245, 8.354, -7.462], [-3.21, 10.332, -7.287], [-3.263, 5.177, -7.24], [1.604, 5.832, -6.604], [-1.597, 5.814, -6.516], [1.561, 2.587, -6.56], [-1.578, 2.592, -6.566], [-4.872, 5.844, -6.446], [-1.594, 7.787, -6.525], [-1.613, 5.204, -4.609], [-1.613, 3.225, -4.724], [-4.86, 5.199, -4.572], [-1.616, 8.456, -4.695], [1.613, 5.231, -4.652], [1.611, 3.254, -4.721], [-3.239, 2.62, -3.74], [0.0, 5.866, -3.74], [-3.239, 7.846, -3.74], [-3.239, 5.866, -3.74], [0.0, 2.62, -3.74], [0.0, 0.64, -3.74], [0.0, 5.233, -1.87], [0.0, 3.253, -1.87], [-3.239, 5.233, -1.87], [-3.239, 3.253, -1.87], [0.0, 0.008, -1.87], [-3.239, 8.479, -1.87], [-1.619, 2.62, -0.935], [1.619, 5.866, -0.935], [-1.619, 7.846, -0.935], [-1.619, 5.866, -0.935], [1.619, 2.62, -0.935], [-4.858, 5.866, -0.935], [1.619, 5.233, 0.935], [1.619, 3.253, 0.935], [-1.619, 5.233, 0.935], [-1.619, 3.253, 0.935], [-4.858, 5.233, 0.935], [-1.619, 8.479, 0.935], [0.0, 2.62, 1.87], [0.0, 0.64, 1.87], [-3.239, 2.62, 1.87], [0.0, 5.866, 1.87], [-3.239, 7.846, 1.87], [-3.239, 5.866, 1.87], [0.0, 0.008, 3.74], [-3.239, 8.479, 3.74], [0.0, 5.233, 3.74], [0.0, 3.253, 3.74], [-3.239, 5.233, 3.74], [-3.239, 3.253, 3.74], [1.61, 2.599, 4.597], [-4.859, 5.854, 4.71], [-1.626, 2.603, 4.632], [1.618, 5.85, 4.69], [-1.602, 7.833, 4.617], [-1.619, 5.862, 4.701], [-1.569, 5.158, 6.517], [1.568, 5.202, 6.512], [-4.879, 5.19, 6.54], [-1.629, 3.193, 6.544], [1.6, 3.211, 6.556], [-1.572, 8.446, 6.576], [-3.223, 7.69, 7.111], [-0.018, 2.508, 7.371], [-3.208, 5.808, 7.439], [-0.048, 0.534, 7.481], [-0.005, 5.836, 7.526], [0.011, 7.822, 7.548], [-3.189, 5.272, 9.31], [3.124, 5.286, 9.367], [-0.051, 3.174, 9.339], [0.049, 5.246, 9.377], [-2.868, 3.319, 9.386], [-4.896, 6.276, 9.801], [-1.504, 2.649, 9.765], [1.344, 2.614, 9.866], [1.577, 6.348, 10.157], [-3.968, 8.833, 10.18], [-1.563, 5.651, 10.404], [-3.41, 3.35, 11.496], [-2.458, 7.12, 11.595], [-4.852, 5.683, 11.694], [1.395, 6.288, 11.72], [-3.931, 9.158, 11.725], [-1.189, 4.989, 11.78], [0.752, 4.495, 13.115], [-1.509, 3.01, 13.151], [-2.03, 8.967, 13.27], [-0.574, 6.734, 13.33], [-0.214, 0.736, 13.343], [-2.928, 5.24, 13.379], [-4.354, 7.494, 13.385], [0.27, 2.635, 14.721], [-1.059, 4.842, 14.725], [1.218, 6.335, 14.737], [-3.888, 9.359, 14.744], [-3.346, 3.364, 14.738], [-2.472, 7.108, 14.762], [-4.818, 5.6, 14.784], [-0.173, 0.749, 16.276], [-1.544, 2.991, 16.241], [-2.929, 5.232, 16.268], [-4.332, 7.468, 16.276], [0.758, 4.477, 16.24], [-0.613, 6.725, 16.261], [-2.007, 8.961, 16.221], [-3.852, 9.334, 17.725], [1.222, 6.35, 17.738], [-3.398, 3.362, 17.729], [-4.787, 5.594, 17.728], [0.289, 2.617, 17.738], [-1.087, 4.857, 17.736], [-2.466, 7.097, 17.733], [-0.16, 0.743, 19.214], [-1.553, 2.987, 19.23], [-2.934, 5.227, 19.234], [-4.323, 7.468, 19.193], [0.761, 4.479, 19.186], [-0.622, 6.722, 19.225], [-2.001, 8.964, 19.206]]}, "structure_relaxed_in_r2scan": {"lattice_angstrom": [[3.239, 5.226, 0.0], [-6.478, 5.226, 0.0], [-1.162, -0.871, 35.503]], "species": ["Be", "Be", "Be", "Be", "Be", "Be", "Be", "Pd", "Pd", "Pd", "Pd", "Pd", "Pd", "Pd", "Be", "Be", "Be", "Be", "Zn", "Zn", "O", "O", "O", "O", "Be", "Be", "Be", "Zn", "O", "O", "Zn", "Zn", "O", "O", "Zn", "O", "O", "Zn", "Zn", "O", "O", "Zn", "Zn", "O", "Zn", "Zn", "O", "Zn", "O", "Zn", "O", "Zn", "O", "Zn", "O", "Zn", "O", "Zn", "O", "Zn", "O", "Zn", "O", "Zn", "O", "Zn", "O", "Zn", "O", "Zn", "O", "Zn", "O", "Zn", "O", "Zn", "O", "Zn", "O", "Zn", "O", "Zn", "O", "Zn", "O", "Zn", "O", "Zn", "O", "Zn", "O", "Zn", "O", "Zn", "Zn", "Zn", "O", "O", "O", "Zn", "Zn", "O", "O", "O", "Zn", "Zn", "Zn", "O", "Zn", "O", "O", "Be", "Be", "O", "O", "O", "Zn", "Zn", "Zn", "Be", "Be", "Be", "Pd", "Pd", "Pd", "Pd", "Pd", "Pd", "Pd", "Be", "Be", "Be", "Be", "Be", "Be", "Be", "Pd", "Pd", "Pd", "Pd", "Pd", "Pd", "Pd", "Be", "Be", "Be", "Be", "Be", "Be", "Be", "Pd", "Pd", "Pd", "Pd", "Pd", "Pd", "Pd"], "cartesian_positions_angstrom": [[1.456, 3.442, -14.786], [-1.321, 7.962, -14.772], [0.066, 5.704, -14.763], [-3.593, 6.493, -14.768], [-5.932, 4.991, -14.752], [-0.854, 2.019, -14.743], [-2.217, 4.251, -14.724], [1.904, 5.323, -13.38], [-3.144, 8.362, -13.321], [-4.075, 4.606, -13.316], [0.979, 1.622, -13.29], [-2.712, 2.386, -13.279], [-1.74, 6.104, -13.214], [-0.37, 3.834, -13.19], [-0.89, 1.809, -11.898], [-2.142, 4.08, -11.76], [1.599, 3.555, -11.761], [-1.449, 8.296, -11.71], [-3.662, 6.468, -11.694], [0.081, 5.793, -11.5], [-1.217, 1.481, -10.423], [-1.88, 3.935, -10.217], [1.729, 3.864, -10.197], [-1.49, 8.657, -10.19], [2.468, 5.294, -9.998], [-4.658, 4.948, -9.683], [-1.904, 5.362, -9.66], [-0.102, 2.98, -9.592], [-0.51, 5.949, -9.371], [-3.357, 5.845, -9.288], [-3.092, 2.568, -9.348], [-3.241, 7.942, -9.352], [-5.989, 5.423, -9.166], [-0.007, 3.228, -7.651], [-0.007, 5.219, -7.527], [-3.219, 3.236, -7.49], [-3.242, 8.351, -7.452], [-3.206, 10.335, -7.294], [-3.259, 5.202, -7.266], [1.604, 5.838, -6.606], [-1.588, 5.816, -6.518], [1.559, 2.593, -6.564], [-1.576, 2.603, -6.572], [-4.868, 5.851, -6.439], [-1.587, 7.788, -6.527], [-1.612, 5.205, -4.626], [-1.613, 3.225, -4.714], [-4.859, 5.199, -4.582], [-1.617, 8.456, -4.685], [1.612, 5.236, -4.668], [1.61, 3.257, -4.711], [-3.239, 2.62, -3.74], [0.0, 5.866, -3.74], [-3.239, 7.846, -3.74], [-3.239, 5.866, -3.74], [0.0, 2.62, -3.74], [0.0, 0.64, -3.74], [0.0, 5.233, -1.87], [0.0, 3.253, -1.87], [-3.239, 5.233, -1.87], [-3.239, 3.253, -1.87], [0.0, 0.008, -1.87], [-3.239, 8.479, -1.87], [-1.619, 2.62, -0.935], [1.619, 5.866, -0.935], [-1.619, 7.846, -0.935], [-1.619, 5.866, -0.935], [1.619, 2.62, -0.935], [-4.858, 5.866, -0.935], [1.619, 5.233, 0.935], [1.619, 3.253, 0.935], [-1.619, 5.233, 0.935], [-1.619, 3.253, 0.935], [-4.858, 5.233, 0.935], [-1.619, 8.479, 0.935], [0.0, 2.62, 1.87], [0.0, 0.64, 1.87], [-3.239, 2.62, 1.87], [0.0, 5.866, 1.87], [-3.239, 7.846, 1.87], [-3.239, 5.866, 1.87], [0.0, 0.008, 3.74], [-3.239, 8.479, 3.74], [0.0, 5.233, 3.74], [0.0, 3.253, 3.74], [-3.239, 5.233, 3.74], [-3.239, 3.253, 3.74], [1.609, 2.603, 4.616], [-4.858, 5.855, 4.7], [-1.626, 2.606, 4.648], [1.616, 5.854, 4.676], [-1.601, 7.839, 4.641], [-1.618, 5.864, 4.689], [-1.578, 5.163, 6.515], [1.569, 5.205, 6.508], [-4.876, 5.2, 6.546], [-1.64, 3.197, 6.545], [1.593, 3.214, 6.556], [-1.583, 8.452, 6.584], [-3.233, 7.711, 7.164], [-0.03, 2.518, 7.385], [-3.205, 5.818, 7.444], [-0.052, 0.54, 7.473], [-0.009, 5.836, 7.518], [-0.003, 7.824, 7.565], [-3.183, 5.275, 9.314], [3.129, 5.28, 9.361], [-0.067, 3.176, 9.344], [0.048, 5.255, 9.368], [-2.877, 3.32, 9.402], [-4.907, 6.283, 9.798], [-1.512, 2.652, 9.777], [1.324, 2.616, 9.865], [1.576, 6.346, 10.162], [-3.998, 8.845, 10.192], [-1.555, 5.634, 10.418], [-3.419, 3.35, 11.513], [-2.419, 7.119, 11.61], [-4.827, 5.691, 11.696], [1.4, 6.306, 11.727], [-3.954, 9.14, 11.73], [-1.177, 4.964, 11.79], [0.756, 4.486, 13.147], [-1.517, 2.999, 13.156], [-2.019, 8.966, 13.286], [-0.57, 6.722, 13.342], [-0.202, 0.733, 13.326], [-2.923, 5.233, 13.372], [-4.333, 7.495, 13.385], [0.27, 2.633, 14.711], [-1.064, 4.842, 14.736], [1.232, 6.324, 14.745], [-3.872, 9.365, 14.752], [-3.338, 3.354, 14.757], [-2.462, 7.096, 14.772], [-4.813, 5.605, 14.79], [-0.161, 0.75, 16.27], [-1.536, 2.991, 16.238], [-2.93, 5.227, 16.256], [-4.327, 7.469, 16.27], [0.763, 4.48, 16.249], [-0.612, 6.725, 16.271], [-2.002, 8.959, 16.217], [-3.842, 9.34, 17.733], [1.232, 6.357, 17.752], [-3.396, 3.364, 17.745], [-4.777, 5.596, 17.746], [0.297, 2.612, 17.753], [-1.096, 4.854, 17.746], [-2.469, 7.09, 17.743], [-0.159, 0.746, 19.247], [-1.552, 2.988, 19.252], [-2.934, 5.227, 19.275], [-4.316, 7.471, 19.223], [0.767, 4.48, 19.207], [-0.622, 6.723, 19.261], [-2.0, 8.964, 19.231]]}}], "notes_on_the_results": {"notes": ["at electron barriers under 0.37 eV the Fermi level is inside r²SCAN's own conduction band, whose electrons may hold the barrier up", "in its cell the two crystals have mixed, so the interface isn't abrupt: the barrier there is that of the mixed layer found, and not of the contact's own crystal and face, and the interface energy includes the heat of that reaction, as far as this thin cell and short search let it go", "the search could add or remove atoms at the chemical potentials given, as if from a reservoir, and the interface energy includes what that gained; had the two crystals been their only source, with pure elements left over, the same cells would give −0.08 J/m², or less if those elements reacted in turn"]}, "run_times": ["structure search with the learned potential PET-MAD, 2 runs (157 to 212 atoms): 801 to 995 s each on 16 vCPUs (AMD EPYC).", "r²SCAN relaxation in our DFT code (157 atoms): 126 s on 16 vCPUs (Intel Xeon).", "r²SCAN single point in our DFT code (157 atoms): 621 s on 16 vCPUs (Intel Xeon)."]}